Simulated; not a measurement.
{"step": "tmm* → CH2C(CH)CH2* + H*", "abbreviations": {"tmm": "trimethylenemethane, C4H6"}, "face": "Ni₂Al₃(10-11)", "about": "Part of a network of reactions for the thermal atomic layer deposition of Ni2Al3 on itself. The slab was cut from the crystal at rev-vdW-DF2's lattice (a = 4.023, c = 4.895 Å), and is 8.5 Å thick, with its lowest 56% of atoms held and Al outermost. In rev-vdW-DF2 it had the lowest surface energy of 27 endings of 9 low-index faces that aren't polar, each in its smallest cell, at chemical potentials midway between those of the film's equilibria with its two neighbouring solids. In rev-vdW-DF2's tests of this slab with Cl, CO and an adatom, a finer k-mesh than the energies' moved an energy of adsorption by up to 0.01 eV (0.9%), a wider cell (where the site was the same) by 0.01 eV (0.9%), and more held layers by 0.04 eV (2.9%), where the percentages are of those energies' mean size.", "method": "Plane-wave PAW DFT in our DFT code. rev-vdW-DF2 made the structures and vibrations, from starts that learned potentials proposed, and r²SCAN+rVV10, optB88-vdW and RPBE are single points on those structures. optB88-vdW is close kin to rev-vdW-DF2, so their agreement shows little, and RPBE has no dispersion, so it binds large fragments too weakly. A star marks what is adsorbed. Each fragment is alone in its cell on a clean face, where a film that grows is crowded and rough. Energies are electronic, with no zero-point energy unless they say so. The slab is Al60Ni30, with its lowest 50 atoms held, in a cell of 1.21 nm² by 25 Å, with a dipole correction. Its k-mesh is 2×2 shifted for structures and 3×3 for energies, which are extrapolated from a Gaussian smearing of 0.2 eV. Each energy had a search for lower electronic states. rev-vdW-DF2's also tested for a magnet, and the other methods have spin only where it found one. Wavenumbers are with the slab held still, so by the reduced mass the stretch of a bond to one of its atoms is too low, by up to about half where that atom is much the lighter. Reactants and products are each at their lowest found, and apart, from runs that aren't among those timed here. Atoms count as bonded within 1.22 times the sum of their covalent radii plus 0.1 Å, and hollows of different stacking aren't told apart.", "search": "The learned potential PET-MAD began 18 scans and 40 guesses with the bonds half made, and refined the lowest, which it also tried at 24 other places. Another learned potential climbed from 32 copies of the lowest tops. DFT tried 4 of the lowest paths, and a lower one may exist. Moves between sites and conformers are taken to be faster than the step. One calculator jumped between all these structures, which is the likely cause of any warning on its trajectory's energy.", "known_errors": ["Against 15 barriers of small molecules on Ru, Rh, Ir and NiAl, derived from measurements (three are those of functionals that match molecular beams, one of them RPBE), the mean absolute error was 0.41 eV (46% of the mean size) in rev-vdW-DF2, 0.50 (55%) in r²SCAN+rVV10, 0.35 (39%) in optB88-vdW and 0.16 (18%) in RPBE. On average rev-vdW-DF2 put the 7 from the gas 0.56 eV (77%) too low, the 5 splittings on the surface 0.29 eV (31%) too low and the 3 recombinations 0.28 eV (22%) too high. In rev-vdW-DF2, 29 differences between them of over 0.2 eV (0.87 on average) were 58% off, and 86% had the right sign. So rev-vdW-DF2 missed our pass mark (0.2 eV and 25%, with differences under 50% off and 85% right in sign). RPBE met it. Trends between faces are barely tested. No measured case had a halogen, a precursor or a large ligand, or was on Mo or a silicide.", "A random 162 steps were searched again on PET-MAD alone, about three times as hard and from another seed. In rev-vdW-DF2 its top was over 0.1 eV lower (about 14% of a typical barrier) in 24, and that much higher in 11. Only 10 of the lower ones were converged saddles that lead to the products, and those were at most 0.5 eV lower.", "As a test of the program alone, VASP made r²SCAN+rVV10 single points on the same structures for 1099 steps of smaller fragments without spin. Its barriers differed from our DFT code's by a mean 0.004 eV (0.6% of their mean size), and by at most 0.03."], "outcome": "The top is a saddle that was converged on DFT's forces, with a negative curvature along its mode. DFT relaxations from its two sides gave the structures before and after it. Those could stop at 0.05 eV/Å, so either may be a shelf and no true minimum.", "top_above_the_reactants_eV": {"rev-vdW-DF2": 1.9, "r²SCAN+rVV10": 2.02, "optB88-vdW": 1.94, "RPBE": 2.03, "range": "0.13 eV, 7% of their mean size (0.12 eV without RPBE)"}, "reaction_energy_eV": {"rev-vdW-DF2": 0.32, "r²SCAN+rVV10": 0.34, "optB88-vdW": 0.28, "RPBE": 0.4, "range": "0.12 eV, 36% of their mean size (0.06 eV without RPBE)", "signs": "agree"}, "rates": {"about": "By transition-state theory, at kT/h over the highest in free energy of the top and the two sides, with no tunnelling, diffusion or count of equivalent paths. Where two fragments meet, a constant is per site, and is to be multiplied by both coverages. The adsorbate's atoms vibrate harmonically on a rigid slab, with imaginary modes and those under 50 cm⁻¹ raised to that, which understates the entropy of what is loosely bound.", "°C": [200, 300, 400], "forward": {"rev-vdW-DF2_zero_point_change_to_the_top_eV": -0.18, "rev-vdW-DF2_prefactor_over_the_top_at_300_°C_per_s": "7.1e+12", "log10_rate_constant_per_s": {"rev-vdW-DF2": [-5.5, -2.3, 0.1], "r²SCAN+rVV10": [-6.8, -3.3, -0.8], "optB88-vdW": [-5.9, -2.6, -0.2], "RPBE": [-6.9, -3.4, -0.9], "range": [1.4, 1.1, 1.0], "range_without_RPBE": [1.3, 1.0, 0.9]}}, "backward": {"rev-vdW-DF2_zero_point_change_to_the_top_eV": -0.02, "rev-vdW-DF2_prefactor_over_the_top_at_300_°C_per_s": "9.1e+12", "log10_rate_constant_per_s": {"rev-vdW-DF2": [-3.7, -0.8, 1.3], "r²SCAN+rVV10": [-4.7, -1.6, 0.6], "optB88-vdW": [-4.5, -1.4, 0.8], "RPBE": [-4.1, -1.1, 1.0], "range": [1.0, 0.8, 0.7], "range_without_RPBE": [1.0, 0.8, 0.7]}}}, "in_rev-vdW-DF2": {"apart": {"tmm*": "C to 1 Al (×3)", "CH2C(CH)CH2*": "C to 2 Al; C to 1 Al (×2)", "H*": "H to 1 Al"}, "along_the_path": {"before": {"eV_against_the_top_on_the_structures_mesh": -1.88, "parting_C5–H7_Å": 1.1, "bonded": "C to 1 Al (×3)"}, "top": {"eV_against_the_top_on_the_structures_mesh": 0.0, "parting_C5–H7_Å": 1.87, "bonded": "C to 1 Al (×2); C to 2 Al; H to 1 Al"}, "after": {"eV_against_the_top_on_the_structures_mesh": -1.39, "parting_C5–H7_Å": 4.46, "bonded": "C to 1 Al (×2); C to 2 Al; H to 1 Al"}}, "at_the_top": {"bonds_to_the_slab_Å": {"C1–Al(s)": [2.14], "C5–Al(s)": [2.06, 2.28], "H7–Al(s)": [1.67], "C8–Al(s)": [2.16]}, "own_bonds_Å": {"C1–C4": 1.44, "C4–C5": 1.49, "C4–C8": 1.42}, "bader_charge_e": -2.24, "bader_charges_e": {"C1": -0.49, "C4": -0.01, "C5": -0.91, "C8": -0.47}, "work_function_eV": {"clean": 3.87, "with_it": 3.74}, "largest_move_of_a_slab_atom_Å": 0.25, "wavenumbers_cm-1": "983i 142 153 187 298 324 396 451 511 627 636 673 734 751 796 845 900 991 1004 1026 1270 1282 1416 1431 1591 2986 2991 3009 3073 3074", "structure_Å": "C1 0.00 0.00 2.20; H2 0.16 -0.99 2.64; H3 0.74 0.74 2.51; C4 -1.37 0.44 2.17; C5 -1.73 1.82 1.76; H6 -1.85 2.54 2.58; H7 0.05 2.33 1.54; C8 -2.41 -0.53 2.24; H9 -2.18 -1.46 2.76; H10 -3.42 -0.15 2.41; Al(s) 0.37 -0.13 0.10; Al(s) -0.50 2.54 -0.02; Al(s) -3.06 1.90 0.18; Al(s) -2.50 -0.99 0.14"}}, "run_times": ["a search for a fragment's poses with the learned potential PET-MAD (100 atoms): 664 s on 16 vCPUs (Intel Xeon).", "a search for a step's saddles with the learned potential PET-MAD (100 atoms): 1,084 s on 16 vCPUs (AMD EPYC).", "rev-vdW-DF2 search for a saddle and its ends in our DFT code, with the learned potential PET-MAD choosing the steps, 2 runs (100 atoms): 656 to 1,118 s each on 16 vCPUs (Intel Xeon).", "rev-vdW-DF2 relaxation of a slab in our DFT code (90 atoms): 31 s on 16 vCPUs (AMD EPYC).", "rev-vdW-DF2 single point on a slab in our DFT code, with a search for lower electronic states, 3 runs (90 to 100 atoms): 43 to 650 s each on 16 vCPUs (Intel Xeon).", "r²SCAN+rVV10 single point on a slab in our DFT code, with a search for lower electronic states, 2 runs (90 to 100 atoms): 120 to 135 s each on 16 vCPUs (AMD EPYC).", "optB88-vdW single point on a slab in our DFT code, with a search for lower electronic states, 2 runs (90 to 100 atoms): 32 to 180 s each on 16 vCPUs (AMD EPYC, Intel Xeon).", "RPBE single point on a slab in our DFT code, with a search for lower electronic states, 2 runs (90 to 100 atoms): 42 to 110 s each on 16 vCPUs (AMD EPYC, Intel Xeon).", "searches for saddles and their ends with a learned potential, and not DFT (100 atoms): 17 s on one shared H100.", "rev-vdW-DF2 force constants of an adsorbate by finite differences in our DFT code, 2 runs (100 atoms): 711 to 1,151 s each on 16 vCPUs (AMD EPYC, Intel Xeon)."]}